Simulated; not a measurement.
{"subject": "A step of wet etching: the Ge–Ge bond of GeH(OH)₂–GeH₃, attacked in water by water, helped by H₃PO₄, with 3 further water molecules", "context": "The cluster is a free molecule that stands for one site of germanium, with no lattice to hold it. The etchant is met in hot phosphoric acid. Clusters and etchants are crossed systematically, so this needn't be a workable etch, and one step's rate isn't a film's etch rate.", "cluster_smiles": "[OH][GeH:1]([OH])[GeH3:2]", "etchant_smiles": "[OH2:3].OP(O)(O)=O", "numbered_atoms": "1 is the centre, 2 leaves it, and 3 or an atom like it attacks. Protons on N, O, S and halogens are free to move, so the names are of the starting forms.", "total_charge": 0, "method": {"search": "A learned potential (OrbMol-v2), with a correction for the solvent that we fitted to DFT, searched at random for the complexes, intermediates and saddles, with protons passing directly or by way of the other molecules. It kept only paths on which the named etchant breaks the named bond, though a water may bind the centre too, and which leave the cluster's other bonds whole. So an attack by another of the molecules, on another bond or on a capping group may be faster. Most of that search ran on a quicker network that we taught to copy the potential, which then refined the lowest. All structures are closed shells, so no path by way of radicals, or of the solid's own electrons and holes, was searched.", "structures_and_vibrations": "B3LYP-D4 in PySCF, in a C-PCM continuum of water with SMD's radii (but at least 2 Å for metals), then converged the lowest candidates, followed each saddle downhill to both its ends by relaxations in short steps, and gave the vibrations, by differences of its forces. Its basis is def2-SVP on H to F, and def2-TZVP on heavier atoms without the main groups' f functions, with diffuse functions on N, chalcogens and halogens. Every structure, vibration and energy here is from DFT or beyond. ", "energies": "Final energies are single points by PySCF, in the def2-TZVPD basis with density fitting, in SMD's continuum of water at 25 °C, with SMD18's radii for Br and I and at least 2 Å for each metal. Elements past Kr have def2's scalar-relativistic core potentials, and there is no other relativity, no spin–orbit coupling and no counterpoise correction. The second continuum is C-PCM, with 1.2 times the van der Waals radii (1.32 Å for H, and at least 2.4 Å for metals) and no surface tensions. The values in a vacuum are on the same structures. There most ions with two or more negative charges don't bind their last electrons, which only the basis holds in. CCSD(T) is a composite estimate of its basis limit in a vacuum, with ωB97M-V's solvation energy added: Hartree–Fock in quadruple zeta, MP2's correlation extrapolated from triple and quadruple zeta (both by PySCF), and Psi4's DLPNO-CCSD(T) less its local MP2 in triple zeta, with its normal cut-offs, but for a tight one on pairs and looser ones on triples. The bases are jun-cc-pV(n+d)Z for H, B to F and Al to Cl, cc-pwCVnZ for the d block, and aug-cc-pwCVnZ less its highest diffuse shell for the heavier p block, with core potentials from Cu on. The d block's outer cores and the heavier p block's d shells are correlated, and other cores are frozen. On 14 small reactions of ours, the local approximation was 0.014 eV (0.6% of their mean size) from canonical CCSD(T) on average, and at most 0.04 eV (3%), and bound every complex a little too weakly.", "charges_and_bond_orders": "Charges, Wiberg's bond orders (both in intrinsic atomic orbitals) and frontier levels are ωB97M-V's in SMD. Atoms are numbered by their lines in that point's own structure, and angles are in degrees.", "free_energies": "A free energy adds to each method's energy the zero-point and thermal terms of a rigid rotor and harmonic oscillator, with Grimme's free-rotor entropy for soft modes, at 1 mol/L. Each state is the lowest arrangement that was found for it, with no symmetry number or entropy of conformers, so values are for one bond. Changes of conformer and of hydrogen bonds, the moves of protons away from an intermediate's centre or within the reactants' and products' complexes, and a metal's uptake of water are all taken to be fast.", "barriers_and_rates": "The barrier is the largest rise in free energy along the path, from the separate reactants, their complex, or any intermediate that is reached before that rise's top. B3LYP-D4, with estimated thermal terms, judges which minima off the path are so reached. But where such a minimum seemed deep enough to raise the barrier, and its way in lay within about 30 kJ/mol of that top, ωB97M-V at 25 °C settles it for all methods. Every method's barrier is along the path that is lowest by ωB97M-V, which needn't be its own lowest. Rates are Eyring's, with no tunnelling or recrossing. The continuum is that of pure water at 25 °C at every temperature, which is a rough stand-in for a hot or concentrated bath, and its own entropy is counted in the energy. Bringing molecules together costs a gas's entropy here, so a barrier from the separate reactants probably grows too fast with temperature, by roughly 15 kJ/mol in 100 K, and these rates give no reliable activation energy."}, "known_errors": "These calculations missed their check against measurements, in every method. On 31 measured rates of molecules in water, ωB97M-V's barriers are 13 kJ/mol (17%) off on average, which is over a hundredfold in rate. It orders 49 of 53 clearly different pairs of molecules' rates rightly, but its differences are about as far off as the measured ones are large. Against 19 etch rates of Si, Ge and their compounds, each taken as one site's barrier, it's 27 kJ/mol (30%) off, and orders only 16 of 21 clear pairs rightly, so it doesn't predict selectivities. Its 22 activation energies are 30 kJ/mol (51%) too low on average. No molecule tested an oxidation, fluoride's attack on Si, or any bond of Si or Ge but Si–O, and nothing tested HfO₂, ZrO₂, a low-k film or any III–V compound but AlN. For bonds of Ge, ωB97M-V rightly makes SiGe slower than Si in TMAH, but with a barrier 40 kJ/mol (46%) too high. That of Ge in H₂O₂ is 57 (83%) too high, which wrongly makes it slower than Si there, though it really etches far faster. Water's own path also runs in such a bath, so a barrier above water's doesn't mean that this etchant slows the step. In our own tests, three new searches in place of the one, with an earlier and less thorough way of following them up, moved 102 barriers by 4 kJ/mol (6%) on average, 13 of them by over 10, and by at most 26. Converging and vibrating the structures again in a triple-zeta basis on every atom moved 21 smaller cases' barriers by 1.2 kJ/mol (1.4%) on average, and by at most 4. The forces leave out the grid's response. Adding it, on a finer grid, moved 34 structures' free energies by 0.3 kJ/mol on average (0.4% of a typical barrier), and by at most 3.", "separate_reactants": {"about": "The zero of every level is the cluster alone at 1 mol/L, and the etchant together with its waters at 1 mol/L, each in the continuum.", "cluster": {"centre": "Ge2", "centre's_charge": 1.05, "centre's_neighbours": [{"atoms": "Ge2–Ge4", "group": "GeH₃, which leaves", "length_ang": 2.439, "bond_order": 0.94, "charge": 0.25}, {"atoms": "Ge2–O1", "group": "OH", "length_ang": 1.823, "bond_order": 0.74, "charge": -0.89, "hydrogen_bonds_accepted": 0, "angle_from_the_leaving_atom": 111}, {"atoms": "Ge2–O3", "group": "OH", "length_ang": 1.823, "bond_order": 0.74, "charge": -0.89, "hydrogen_bonds_accepted": 0, "angle_from_the_leaving_atom": 111}, {"atoms": "Ge2–H6", "group": "H", "length_ang": 1.534, "bond_order": 0.93, "charge": -0.1, "angle_from_the_leaving_atom": 121}], "highest_filled_eV": -9.793, "lowest_empty_eV": 1.009}, "etchant_with_its_waters": {"molecules": "H₃PO₄ + 4 H₂O", "highest_filled_eV": -11.133}}, "mechanism": "direct: no adduct of the new group was found to lie on the path", "lowest_path_found": [{"point": "the reactants' complex", "molecules": "H₃PO₄ + Ge₂H₆O₂ + 4 H₂O", "free_energy_at_25_C_kJ_per_mol": {"ωB97M-V": 12.3, "PBE0-D3(BJ)": 6.7, "r²SCAN-D4": 5.7, "LC-ωPBE-D3(BJ)": 11.2, "ωB97M-V in C-PCM": 8.3}, "energy_without_thermal_terms_by_ωB97M-V_kJ_per_mol": -49.0, "centre": "Ge2", "centre's_charge": 1.02, "centre's_neighbours": [{"atoms": "Ge2–Ge4", "group": "GeH₃, which leaves", "length_ang": 2.428, "bond_order": 0.96, "charge": 0.3}, {"atoms": "Ge2–O1", "group": "OH", "length_ang": 1.832, "bond_order": 0.72, "charge": -0.84, "hydrogen_bonds_accepted": 1, "angle_from_the_leaving_atom": 107}, {"atoms": "Ge2–O3", "group": "OH", "length_ang": 1.831, "bond_order": 0.72, "charge": -0.83, "hydrogen_bonds_accepted": 1, "angle_from_the_leaving_atom": 107}, {"atoms": "Ge2–H15", "group": "H", "length_ang": 1.538, "bond_order": 0.92, "charge": -0.09, "angle_from_the_leaving_atom": 124}]}, {"point": "saddle 1", "what": "Between the two ends of its descents, Ge2–O11 forms, Ge2–Ge4 breaks and H26 moves from O11 to O10.", "unstable_mode_per_cm": "78i", "that_mode_mostly_changes": ["Ge2–Ge4"], "free_energy_at_25_C_kJ_per_mol": {"ωB97M-V": 152.4, "PBE0-D3(BJ)": 145.9, "r²SCAN-D4": 141.3, "LC-ωPBE-D3(BJ)": 164.4, "ωB97M-V in C-PCM": 152.1}, "energy_without_thermal_terms_by_ωB97M-V_kJ_per_mol": 96.8, "centre": "Ge2", "centre's_charge": 1.45, "centre's_neighbours": [{"atoms": "Ge2–Ge4", "group": "GeH₃, which leaves", "length_ang": 3.337, "bond_order": 0.18, "charge": -0.37}, {"atoms": "Ge2–O1", "group": "OH", "length_ang": 1.808, "bond_order": 0.72, "charge": -0.81, "hydrogen_bonds_accepted": 1, "angle_from_the_leaving_atom": 77}, {"atoms": "Ge2–O3", "group": "OH", "length_ang": 1.811, "bond_order": 0.71, "charge": -0.81, "hydrogen_bonds_accepted": 1, "angle_from_the_leaving_atom": 77}, {"atoms": "Ge2–O11", "group": "OH", "length_ang": 1.813, "bond_order": 0.7, "charge": -0.82, "hydrogen_bonds_accepted": 1, "angle_from_the_leaving_atom": 169}, {"atoms": "Ge2–H15", "group": "H", "length_ang": 1.519, "bond_order": 0.88, "charge": -0.07, "angle_from_the_leaving_atom": 81}], "other_changing_bonds": [{"atoms": "O10–H26", "length_ang": 1.028, "bond_order": 0.65}, {"atoms": "O11–H26", "length_ang": 1.532, "bond_order": 0.18}]}, {"point": "intermediate 1", "what": "an intermediate with the bond broken and a new group on the centre", "molecules": "H₃PO₄ + GeH₄O₃ + GeH₃⁻ + H₃O⁺ + 2 H₂O", "free_energy_at_25_C_kJ_per_mol": {"ωB97M-V": 145.7, "PBE0-D3(BJ)": 136.9, "r²SCAN-D4": 131.7, "LC-ωPBE-D3(BJ)": 157.4, "ωB97M-V in C-PCM": 154.0}, "energy_without_thermal_terms_by_ωB97M-V_kJ_per_mol": 89.6, "centre": "Ge2", "centre's_charge": 1.51, "centre's_neighbours": [{"atoms": "Ge2–Ge4", "group": "GeH₃, which leaves", "length_ang": 4.163, "bond_order": 0, "charge": -0.36}, {"atoms": "Ge2–O1", "group": "OH", "length_ang": 1.797, "bond_order": 0.74, "charge": -0.81, "hydrogen_bonds_accepted": 1, "angle_from_the_leaving_atom": 155}, {"atoms": "Ge2–O3", "group": "OH", "length_ang": 1.797, "bond_order": 0.74, "charge": -0.83, "hydrogen_bonds_accepted": 1, "angle_from_the_leaving_atom": 49}, {"atoms": "Ge2–O11", "group": "OH", "length_ang": 1.795, "bond_order": 0.74, "charge": -0.83, "hydrogen_bonds_accepted": 1, "angle_from_the_leaving_atom": 95}, {"atoms": "Ge2–H15", "group": "H", "length_ang": 1.521, "bond_order": 0.89, "charge": -0.08, "angle_from_the_leaving_atom": 79}]}, {"point": "saddle 2", "what": "Between the two ends of its descents, H16 moves from O3 to Ge4 and H30 moves from O13 to O3.", "unstable_mode_per_cm": "318i", "that_mode_mostly_changes": ["O13–H30", "Ge4–H16", "O3–H30", "O3–H16"], "free_energy_at_25_C_kJ_per_mol": {"ωB97M-V": 146.7, "PBE0-D3(BJ)": 134.6, "r²SCAN-D4": 127.9, "LC-ωPBE-D3(BJ)": 154.0, "ωB97M-V in C-PCM": 147.9}, "energy_without_thermal_terms_by_ωB97M-V_kJ_per_mol": 102.0, "centre": "Ge2", "centre's_charge": 1.52, "centre's_neighbours": [{"atoms": "Ge2–Ge4", "group": "GeH₃, which leaves", "length_ang": 4.302, "bond_order": 0, "charge": -0.26}, {"atoms": "Ge2–O1", "group": "OH", "length_ang": 1.766, "bond_order": 0.83, "charge": -0.87, "hydrogen_bonds_accepted": 0, "angle_from_the_leaving_atom": 89}, {"atoms": "Ge2–O3", "group": "OH₂", "length_ang": 1.829, "bond_order": 0.65, "charge": -0.74, "hydrogen_bonds_accepted": 0, "angle_from_the_leaving_atom": 40}, {"atoms": "Ge2–O11", "group": "OH", "length_ang": 1.799, "bond_order": 0.73, "charge": -0.82, "hydrogen_bonds_accepted": 1, "angle_from_the_leaving_atom": 143}, {"atoms": "Ge2–H15", "group": "H", "length_ang": 1.516, "bond_order": 0.91, "charge": -0.06, "angle_from_the_leaving_atom": 89}], "other_changing_bonds": [{"atoms": "O3–H16", "length_ang": 1.095, "bond_order": 0.55}, {"atoms": "O3–H30", "length_ang": 1.11, "bond_order": 0.53}, {"atoms": "Ge4–H16", "length_ang": 2.044, "bond_order": 0.33}, {"atoms": "O13–H30", "length_ang": 1.342, "bond_order": 0.31}]}, {"point": "the products' complex", "molecules": "H₃PO₄ + GeH₄O₃ + GeH₄ + 3 H₂O", "free_energy_at_25_C_kJ_per_mol": {"ωB97M-V": 12.4, "PBE0-D3(BJ)": 19.8, "r²SCAN-D4": 10.7, "LC-ωPBE-D3(BJ)": 11.9, "ωB97M-V in C-PCM": 11.5}, "energy_without_thermal_terms_by_ωB97M-V_kJ_per_mol": -37.9, "centre": "Ge2", "centre's_charge": 1.5, "centre's_neighbours": [{"atoms": "Ge2–Ge4", "group": "GeH₄, which leaves", "length_ang": 4.734, "bond_order": 0, "charge": 0.38}, {"atoms": "Ge2–O1", "group": "OH", "length_ang": 1.773, "bond_order": 0.82, "charge": -0.89, "hydrogen_bonds_accepted": 0}, {"atoms": "Ge2–O3", "group": "OH", "length_ang": 1.808, "bond_order": 0.71, "charge": -0.84, "hydrogen_bonds_accepted": 1}, {"atoms": "Ge2–O11", "group": "OH", "length_ang": 1.794, "bond_order": 0.74, "charge": -0.84, "hydrogen_bonds_accepted": 1}, {"atoms": "Ge2–H15", "group": "H", "length_ang": 1.522, "bond_order": 0.89, "charge": -0.09}]}], "barrier": {"at_25_C_kJ_per_mol": {"ωB97M-V": 152.4, "PBE0-D3(BJ)": 145.9, "r²SCAN-D4": 141.3, "LC-ωPBE-D3(BJ)": 164.4, "ωB97M-V in C-PCM": 154.0}, "range_over_the_methods_kJ_per_mol": 23.1, "that_range_as_percent_of_ωB97M-V's_barrier": 15, "by_ωB97M-V_it_runs": "from the separate reactants to saddle 1", "its_parts_by_ωB97M-V_kJ_per_mol": {"energy_in_a_vacuum": 90.2, "the_continuum": 6.6, "zero_point_energy": -0.2, "thermal_enthalpy": -2.1, "minus_T_times_entropy": 57.9}, "the_same_rise_by_the_structures'_B3LYP-D4_kJ_per_mol": 154.7}, "rates": [{"celsius": 25, "barrier_by_ωB97M-V_kJ_per_mol": 152.4, "log10_of_the_rate_per_second_with_1_mol_per_L_of_etchant": {"ωB97M-V": -13.9, "PBE0-D3(BJ)": -12.8, "r²SCAN-D4": -12.0, "LC-ωPBE-D3(BJ)": -16.0, "ωB97M-V in C-PCM": -14.2}, "log10_of_the_dilute_rate_constant_from_the_separate_reactants_by_ωB97M-V_L_per_mol_s": -13.9}, {"celsius": 80, "barrier_by_ωB97M-V_kJ_per_mol": 163.7, "log10_of_the_rate_per_second_with_1_mol_per_L_of_etchant": {"ωB97M-V": -11.3, "PBE0-D3(BJ)": -10.4, "r²SCAN-D4": -9.7, "LC-ωPBE-D3(BJ)": -13.1, "ωB97M-V in C-PCM": -11.6}}, {"celsius": 160, "barrier_by_ωB97M-V_kJ_per_mol": 180.4, "log10_of_the_rate_per_second_with_1_mol_per_L_of_etchant": {"ωB97M-V": -8.8, "PBE0-D3(BJ)": -8.0, "r²SCAN-D4": -7.5, "LC-ωPBE-D3(BJ)": -10.2, "ωB97M-V in C-PCM": -8.9}}], "net_reaction": {"about": "That bond's reaction with the neutral reagent, between separate molecules in the continuum with no explicit water, each at 1 mol/L but for water, which is pure. Against eight measured equilibria, ωB97M-V's net reactions are 28 kJ/mol (109%) too favourable for the four in which HF replaces a borate's OH, and 6 (47%) off on average for the rest.", "smiles": "O + [OH][GeH]([OH])[GeH3] >> [GeH4] + [OH][GeH]([OH])[OH]", "free_energy_at_25_C_kJ_per_mol": {"ωB97M-V": -21.0, "PBE0-D3(BJ)": -9.7, "r²SCAN-D4": -20.6, "LC-ωPBE-D3(BJ)": -18.1, "CCSD(T)": -17.3, "ωB97M-V in C-PCM": -26.0}, "energy_without_thermal_terms_by_ωB97M-V_kJ_per_mol": -4.1}, "other_saddles_or_held_points": {"about": "These are the structures' own B3LYP-D4 energies, with no thermal terms, above the reactants' complex. None is on the paths above.", "list": [{"between": ["the reactants' complex", "an adduct"], "is_a_saddle": true, "energy_kJ_per_mol": 30.6, "changing_bonds_ang": ["Ge–O 2.60", "O–H 1.23", "O–H 1.19"]}, {"between": ["an adduct", "a side reaction's product"], "is_a_saddle": true, "energy_kJ_per_mol": 38.2, "changing_bonds_ang": ["Ge–O 2.61", "O–H 1.34", "O–H 1.11"]}, {"between": ["the reactants' complex", "an adduct"], "is_a_saddle": true, "energy_kJ_per_mol": 118.5, "changing_bonds_ang": ["Ge–O 2.07", "O–H 1.20", "O–H 1.22"]}, {"between": ["intermediate 1", "an adduct"], "is_a_saddle": true, "energy_kJ_per_mol": 167.7, "changing_bonds_ang": ["Ge–Ge 3.34"]}, {"between": ["the reactants' complex", "an intermediate with the bond broken and a new group on the centre"], "is_a_saddle": true, "energy_kJ_per_mol": 168.5, "changing_bonds_ang": ["Ge–Ge 3.63"]}, {"between": ["the products' complex", "an intermediate with the bond broken and a new group on the centre"], "is_a_saddle": true, "energy_kJ_per_mol": 178.4, "changing_bonds_ang": ["O–H 1.54", "O–H 1.20", "Ge–H 1.89", "O–H 1.03"]}]}, "starts_in_the_search": 8684, "series": ["Ge–GeH₃, with H or OH on the centre, in which what changes is the number of OH groups on the centre", "GeH(OH)₂–GeH₃ with each etchant"], "structures_ang": {"the separate cluster": ["O -1.047 -1.792 -0.688", "Ge -0.960 -0.060 -0.128", "O -1.459 -0.061 1.626", "Ge 1.295 0.834 -0.391", "H -0.234 -2.281 -0.481", "H -2.161 0.590 -0.828", "H -0.713 -0.266 2.212", "H 1.329 2.286 0.114", "H 2.259 -0.032 0.440", "H 1.692 0.783 -1.876"], "the reactants' complex": ["O -1.955 -0.020 -1.167", "Ge -2.111 1.315 0.077", "O -0.829 0.922 1.323", "Ge -1.421 3.369 -1.018", "O -1.815 -2.423 0.094", "O 2.835 -0.882 -1.386", "P 1.394 -0.819 -0.790", "O 0.479 -0.309 -1.963", "O 1.445 0.303 0.308", "O 0.978 -2.151 -0.257", "O -1.402 -1.358 2.672", "O 1.000 -2.587 2.448", "O 3.797 1.291 -2.423", "H -2.061 -0.914 -0.740", "H -3.472 1.135 0.772", "H -0.847 -2.444 -0.071", "H 0.011 3.160 -1.535", "H -2.377 3.661 -2.185", "H -1.461 4.515 0.005", "H 3.198 -0.021 -1.787", "H 3.810 2.017 -1.778", "H -1.874 -2.139 1.030", "H -0.518 -1.806 2.743", "H 0.542 0.556 0.732", "H 3.231 1.612 -3.145", "H 1.751 -2.111 2.834", "H -1.089 0.149 1.891", "H 1.076 -2.438 1.473", "H -0.505 -0.171 -1.705", "H -1.810 -1.413 3.549"], "saddle 1": ["O 0.909 -1.663 -0.361", "Ge -0.780 -1.783 0.273", "O -1.037 -0.868 1.815", "Ge 0.994 -3.513 2.509", "O -1.500 1.644 1.610", "O 1.865 2.869 -1.741", "P 1.018 1.865 -0.904", "O 1.992 0.701 -0.495", "O 0.425 2.578 0.270", "O -0.050 1.261 -1.879", "O -1.503 -0.606 -0.902", "O -3.484 1.165 -0.036", "O 3.194 1.927 -3.750", "H 1.441 -2.264 0.204", "H -1.505 -3.114 0.166", "H -0.617 -1.297 2.583", "H 0.350 -2.724 3.750", "H 2.451 -3.610 3.145", "H 0.503 -4.954 2.977", "H -0.716 2.043 1.058", "H -1.261 0.667 1.785", "H 2.387 2.479 -2.525", "H 1.579 -0.224 -0.426", "H -2.301 1.589 0.998", "H -2.311 -0.147 -0.581", "H -0.632 0.507 -1.492", "H -4.329 0.934 0.384", "H -3.702 1.823 -0.716", "H 3.963 1.410 -3.460", "H 2.654 1.301 -4.260"], "intermediate 1": ["O 2.308 -0.992 0.380", "Ge 0.721 -1.829 0.472", "O -0.076 -1.208 1.958", "Ge -2.824 -2.978 2.327", "O -1.392 0.954 1.422", "O 1.692 3.474 -1.490", "P 1.205 2.203 -0.739", "O 2.490 1.570 -0.088", "O 0.156 2.575 0.258", "O 0.698 1.206 -1.841", "O -0.095 -1.092 -0.947", "O -2.706 -0.481 -0.327", "O 3.590 3.233 -3.216", "H 2.983 -1.364 0.972", "H 0.831 -3.344 0.413", "H -0.859 -1.803 2.212", "H -3.981 -2.940 3.426", "H -3.016 -4.521 1.963", "H -3.784 -2.464 1.136", "H -0.761 1.617 0.935", "H -0.817 0.164 1.725", "H 2.450 3.353 -2.164", "H 2.432 0.585 0.129", "H -1.996 0.539 0.727", "H -1.065 -0.957 -0.799", "H 0.394 0.296 -1.500", "H -3.156 -1.199 0.170", "H -3.349 -0.148 -0.973", "H 4.454 3.120 -2.786", "H 3.475 2.432 -3.754"], "saddle 2": ["O 1.569 0.921 1.758", "Ge 0.950 -0.601 2.404", "O -0.692 -0.987 1.695", "Ge -3.016 1.055 2.206", "O -0.017 1.975 -1.980", "O 1.203 -1.512 -2.124", "P 2.337 -0.696 -1.626", "O 3.329 -0.420 -2.828", "O 1.909 0.678 -1.003", "O 3.238 -1.365 -0.536", "O 2.022 -1.867 1.708", "O -2.382 0.734 -1.403", "O -1.057 -1.538 -0.663", "H 1.710 0.884 0.785", "H 0.855 -0.577 3.917", "H -1.497 -0.286 1.935", "H -3.599 1.691 0.860", "H -4.421 0.689 2.843", "H -2.799 2.431 2.964", "H 0.042 2.059 -2.945", "H -0.893 1.548 -1.803", "H -0.222 -1.549 -1.201", "H 4.106 0.127 -2.619", "H 1.110 1.182 -1.444", "H 2.773 -1.590 0.335", "H 1.709 -2.779 1.835", "H -2.826 1.081 -0.601", "H -3.063 0.723 -2.095", "H -1.580 -0.767 -0.999", "H -0.796 -1.244 0.621"], "the products' complex": ["O 0.910 -1.029 -2.087", "Ge 1.967 -1.608 -0.787", "O 1.280 -3.106 -0.045", "Ge 1.023 2.866 -2.014", "O -2.806 3.185 -1.386", "O -2.795 1.283 0.376", "P -1.660 0.211 0.293", "O -0.351 0.971 0.730", "O -2.090 -0.757 1.453", "O -1.510 -0.462 -1.028", "O 1.827 -0.429 0.558", "O 1.736 -1.531 3.011", "O -0.512 -2.760 1.931", "H 0.007 -0.804 -1.738", "H 3.382 -1.801 -1.313", "H 1.292 -3.875 -0.637", "H 2.088 2.047 -1.269", "H -0.013 1.929 -2.650", "H 0.317 3.815 -1.029", "H 0.063 -2.992 1.156", "H -3.493 3.842 -1.190", "H -2.780 2.023 -0.321", "H 1.701 3.703 -3.116", "H -1.970 3.679 -1.359", "H 1.883 -0.837 1.468", "H 0.510 0.441 0.626", "H 0.885 -1.997 2.853", "H 1.542 -0.865 3.688", "H -1.488 -1.560 1.610", "H -0.941 -3.582 2.214"]}, "run_times": ["search by a learned potential (OrbMol-v2) plus a model of solvation (30 atoms): 838 s on 32 vCPUs (AMD EPYC).", "convergence of saddles, with the descents to their ends, by B3LYP-D4 in C-PCM water, in PySCF, 11 runs (30 atoms): 135 to 1,744 s each on 16 vCPUs (AMD EPYC).", "relaxation of the lowest candidates by B3LYP-D4 in C-PCM water, in PySCF, 3 runs (30 atoms): 682 to 796 s each on 16 vCPUs (AMD EPYC).", "vibrations by B3LYP-D4 in C-PCM water, in PySCF, 5 runs (30 atoms): 837 to 2,010 s each on 32 vCPUs (AMD EPYC).", "def2-TZVPD single points in PySCF, in four functionals in SMD water, and in ωB97M-V also in C-PCM and a vacuum, 8 runs (30 atoms): 868 to 1,477 s each on 8 vCPUs (AMD EPYC, Intel Xeon).", "search by a learned potential (OrbMol-v2) plus a model of solvation, 4 runs (3 to 10 atoms): 10 to 240 s each on 4 vCPUs (AMD EPYC).", "relaxation of the lowest candidates by B3LYP-D4 in C-PCM water, in PySCF, 4 runs (3 to 10 atoms): 17 to 159 s each on 4 vCPUs (AMD EPYC).", "vibrations by B3LYP-D4 in C-PCM water, in PySCF, 4 runs (3 to 10 atoms): 7 to 172 s each on 4 vCPUs (AMD EPYC).", "search by a learned potential (OrbMol-v2) plus a model of solvation (20 atoms): 636 s on 16 vCPUs (Intel Xeon).", "relaxation of the lowest candidates by B3LYP-D4 in C-PCM water, in PySCF (20 atoms): 182 s on 8 vCPUs (AMD EPYC).", "vibrations by B3LYP-D4 in C-PCM water, in PySCF (20 atoms): 343 s on 16 vCPUs (AMD EPYC).", "def2-TZVPD single points in PySCF, in four functionals in SMD water, and in ωB97M-V also in C-PCM and a vacuum, 5 runs (3 to 20 atoms): 18 to 464 s each on 4 vCPUs (AMD EPYC, Intel Xeon)."]}